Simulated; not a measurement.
{"formula": "InO(OH)", "space_group": "Pmn2_1", "property": "electronic permittivity and Born charges", "method": {"name": "HSE06 perturbation theory, with the ions held, on the structure from r²SCAN", "program": "dft", "known_error": "In our tests of HSE06 on 19 crystals without moments, the electronic permittivity was typically 2% from the measured one, and at worst 35% too low, but no tested crystal was molecular or hydrogen-bonded."}, "notes": ["The indices and the reflectance, at normal incidence, hold well below the gap and above the vibrations, and the polarisability is by Clausius and Mossotti's relation. A single permittivity is a mean over directions, and the single index and the reflectance follow from the mean electronic permittivity. The principal indices are listed lowest first, and the birefringence is their spread.", "Tensors have x along a and y in the plane of a and b, and a Born tensor is that of the atom at its site's listed position, with a row for each direction of the field. An element's sites are numbered in the structure's order.", "The structure's stability wasn't tested in HSE06.", "The remaining notes are on the crystal's structure and ground state.", "The gap in r²SCAN is typically 20 to 30% too narrow, by our tests."], "values": {"electronic_permittivity": 3.65, "refractive_index": 1.91, "principal_refractive_indices": [1.901, 1.913, 1.919], "birefringence": 0.018, "reflectance_below_the_gap": 0.098, "electronic_polarisability_Å3_per_formula_unit": 4.5, "electronic_permittivity_tensor": [[3.68, 0, 0], [0, 3.61, 0], [0, 0, 3.66]], "born_charges_e": [{"site": "In", "mean": 3.37, "tensor": [[3.51, 0, 0], [0, 3.18, -0.24], [0, -0.04, 3.41]]}, {"site": "O1", "mean": -2.18, "tensor": [[-2.09, 0, 0], [0, -2.2, 0.13], [0, 0.2, -2.24]]}, {"site": "O2", "mean": -1.95, "tensor": [[-1.64, 0, 0], [0, -2.33, 0.04], [0, 0.08, -1.89]]}, {"site": "H", "mean": 0.76, "tensor": [[0.22, 0, 0], [0, 1.35, 0.77], [0, 0.66, 0.72]]}]}, "structure": {"cell": {"a": 3.294, "b": 4.604, "c": 5.294}, "sites": [["In", "2a", 0, 0.2261, 0], ["O", "2a", 0, 0.0217, 0.3614], ["O", "2a", 0, 0.4842, 0.6377], ["H", "2a", 0, 0.3065, 0.5227]], "relaxed_in": "r²SCAN", "starting_structure": "a measured one from the Crystallography Open Database"}, "ground_state": {"method": "r²SCAN", "program": "dft", "energy_above_hull_meV_per_atom": 0, "magnetic_order": "none"}, "run_times": {"this_property": ["HSE06 single point (8 atoms, 48 k-points): 8 s on 16 vCPUs (AMD EPYC).", "HSE06 DFPT permittivity and Born charges with their ground state (8 atoms, 48 k-points, further k-points of its own for the field's response): 33 s on 16 vCPUs (AMD EPYC).", "Together these used 11 vCPU-minutes."]}}